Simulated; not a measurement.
{"formula": "BaBi6O4(PO4)4", "space_group": "P-1", "property": "refractive index and optical absorption", "method": {"name": "r²SCAN with spin–orbit coupling, by independent particles, with the shift that would give HSE06's gap without the coupling, and without excitons, local fields or phonons", "program": "dft", "known_error": "In our tests it missed 15 measured gaps of compounds of Tl, Pb or Bi by 0.4 eV on average, mostly too low, and eight refractive indices were 4% too high."}, "notes": ["Each transition is smeared by 0.1 eV, which limits how well an onset is placed.", "The remaining notes are on the crystal's structure and ground state.", "With spin–orbit coupling a gap in r²SCAN is usually too narrow, so it needn't be nearer the real one than the gap without."], "structure": {"cell": {"a": 7.075, "b": 7.676, "c": 9.205, "alpha": 107.59, "beta": 92.55, "gamma": 111.82}, "sites": [["Ba", "1a", 0, 0, 0], ["Bi", "2i", 0.2011, 0.6923, 0.6705], ["Bi", "2i", 0.3268, 0.1181, 0.5082], ["Bi", "2i", 0.4378, 0.7902, 0.0833], ["P", "2i", 0.0441, 0.2714, 0.7541], ["P", "2i", 0.3533, 0.408, 0.2632], ["O", "2i", 0.041, 0.7796, 0.4182], ["O", "2i", 0.1332, 0.8209, 0.1644], ["O", "2i", 0.1386, 0.2836, 0.2879], ["O", "2i", 0.1507, 0.5006, 0.8328], ["O", "2i", 0.1985, 0.1718, 0.7582], ["O", "2i", 0.3304, 0.902, 0.8994], ["O", "2i", 0.3634, 0.3384, 0.0897], ["O", "2i", 0.3925, 0.6314, 0.3204], ["O", "2i", 0.4411, 0.9676, 0.6326], ["O", "2i", 0.4828, 0.6243, 0.6434]], "relaxed_in": "r²SCAN", "starting_structure": "a measured one from the Crystallography Open Database"}, "values": {"refractive_index_at_long_wavelengths": 2.05, "electronic_permittivity": 4.2, "refractive_index_at_589_nm": 2.11, "refractive_index_at_589_nm_by_polarisation": {"at 30° from b": 2.07, "at 46° from c": 2.12, "at 49° from c": 2.14}, "birefringence_at_long_wavelengths": 0.058, "birefringence_at_589_nm": 0.066, "abbe_number": 25, "onset_of_direct_absorption_at_1_per_μm_eV": 4.43, "onset_above_band_gap_eV": 0.07, "onset_of_direct_absorption_at_10_per_μm_eV": 4.53, "direct_absorption_at_589_nm_per_μm": 0, "efficiency_of_an_ideal_solar_cell_0.5_μm_thick_by_direct_absorption_percent": 0.0}, "ground_state": {"method": "r²SCAN", "program": "dft", "energy_above_hull_meV_per_atom": 0, "magnetic_order": "none"}, "notes_on_the_results": {"notes": ["Every transition is moved up by 0.79 eV, which without the coupling would make the least direct gap 5.01 eV, as in HSE06. The coupling narrows r²SCAN's least direct gap by 0.58 eV, to 3.64 eV, which the shift makes 4.43 eV. It narrows r²SCAN's band gap by 0.53 eV, and the same change turns the 4.88 eV in HSE06 into 4.36 eV.", "Up to 11 eV, the mean ε₂, smoothed, has peaks of 4.3 at 5.9 eV, 4.5 at 7.2 eV and 4.5 at 8.4 eV.", "Without the coupling, by the same functional and shift, absorption would reach 1 per μm at 5.01 eV, which is 0.13 eV above its band gap of 4.88 eV; the index at 589 nm would be 2.05; the Abbe number would be 31.7; a film's efficiency would be 0.0%.", "The remaining notes are on the crystal's structure and ground state.", "Without spin–orbit coupling, a wide gap in r²SCAN of an oxide of Bi is typically within about 10% of the measured edge of absorption."]}, "run_times": {"this_property": ["r²SCAN single point (31 atoms, 24 k-points): 9 s on 16 vCPUs (AMD EPYC).", "HSE06 single point with band energies (31 atoms, 18 k-points, bands at 3 k-points): 34 s on 16 vCPUs (AMD EPYC).", "r²SCAN+SOC single point with band energies (31 atoms, 24 k-points, with a search for the band edges over many further k-points): 40 s on 16 vCPUs (AMD EPYC).", "r²SCAN+SOC single point with independent-particle optics (31 atoms, 36 k-points, 288-point k-mesh for the optics, 196 empty bands): 51 min on 32 vCPUs (AMD EPYC).", "r²SCAN single point with independent-particle optics, 2 runs (31 atoms, 98 empty bands): 3.1 min (36 k-points, 288-point k-mesh for the optics) and 7.8 min (48 k-points) on 16 vCPUs (AMD EPYC).", "Together these used 31 vCPU-hours."]}}